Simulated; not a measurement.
{"formula": "Sc2Pd3Cu", "space_group": "P-3m1", "property": "optical response and colour of a metal", "method": {"name": "r²SCAN", "program": "dft", "known_error": "In our tests on 21 metals, its reflectance near 633 nm missed the measured one by 4 percentage points in the median, but by 19 to 28 in copper, TiN and AuAl₂, and in an earlier test by 38 in VN."}, "notes": ["The spectrum is that of independent particles, without local fields or spin–orbit coupling. The free electrons' damping isn't calculated, but taken as 0.1 eV. The transitions between bands are smeared by 0.1 eV, and their lifetimes, which would smooth peaks and dips, are left out.", "A reflectance is a flat surface's at normal incidence, and the colour is that of its mirror reflection in daylight. They and ε are means over polarisations. The film is free-standing and has that mean ε, and the sunlight is AM1.5G. The sphere is far smaller than the wavelength, and a value for a range is a mean over photon energy.", "The lowest plasmon is taken as the first energy at which ε₁ rises through zero with an ε₂ under 2, or under 5 if that zero is sharp. The strongest peak of energy loss can lie far higher. Over 8 eV ε₁ often grazes zero, so the plasmon can be many eV wide, and another zero could have counted. Its energy hasn't been tested against measurement."], "structure": {"cell": {"a": 4.508, "c": 11.021}, "sites": [["Sc", "1a", 0, 0, 0], ["Sc", "1b", 0, 0, 0.5], ["Sc", "2d", "1/3", "2/3", 0.1872], ["Pd", "2c", 0, 0, 0.253], ["Pd", "2d", "1/3", "2/3", 0.4273], ["Pd", "2d", "1/3", "2/3", 0.9179], ["Cu", "2d", "1/3", "2/3", 0.669]], "relaxed_in": "r²SCAN", "starting_structure": "a calculated one from the Alexandria database"}, "values": {"unscreened_plasma_energy_of_free_electrons_eV": 4.61, "polarisation_of_plasmon_and_onset": "none, as they are those of the mean ε", "lowest_plasmon_eV": 10.36, "interband_onset_eV": null, "reflectance_percent": {"450 nm": 39, "550 nm": 41, "633 nm": 43, "650 nm": 43}, "permittivity_at_633_nm": {"ε1": -0.98, "ε2": 9.5}, "interband_ε2": {"0.5 eV": 104, "0.75 eV": 31, "1 eV": 15, "1.25 eV": 12, "1.5 eV": 9.7, "2 eV": 9.4, "3 eV": 9.7, "5 eV": 9.9}, "plasmonic_quality_−ε1/ε2_at_633_nm": 0.1, "colour_CIELAB": {"L*": 71, "a*": -1, "b*": 3, "C*": 3}, "sunlight_absorbed_by_an_opaque_piece_percent": 38, "daylight_through_a_10_nm_film_percent": 40, "width_of_hyperbolic_range_eV": 0.0, "absorption_of_a_small_sphere_in_water_um2_per_um3": {"400 to 700 nm": 23, "700 to 1350 nm": 7.7}, "mean_interband_ε2_from_800_to_2500_nm": 26}, "ground_state": {"method": "r²SCAN", "program": "dft", "energy_above_hull_meV_per_atom": 61, "magnetic_order": "none"}, "notes_on_the_results": {"notes": ["The mean ε₁ first rises through zero at 2.14 eV, but with an ε₂ of 9.6 that is too damped to count as a plasmon. The lowest zero that is sharp, or has little loss, is the plasmon at 10.36 eV.", "Up to 8 eV, the mean ε₂ of the transitions between bands has a local peak of 13 at 4.3 eV. It is already over 1 at 0.3 eV, the lowest energy that is looked at, so no onset is given. A clear window, in which it stays under 1 just above the plasmon, is looked for only where the plasmon lies under 5 eV.", "At 633 nm, by axis, ε is −0.11 + 7.8i across c and −2.7 + 13i along c. Depending on the polarisation, it reflects 38% across c and 51% along c, a contrast of 13 points.", "Between 0.5 and 5 eV, a small sphere of it in water absorbs with its most prominent peak at 1.79 eV, where its cross-section for each volume is 27 μm² per μm³ and ε is −3.6 + 6.2i. By 5 eV that cross-section has risen further, to 53. The sphere's plasmon needs ε₁ near −3.5 and a small ε₂.", "From 1.98 eV to 2.74 eV, ε₁ is negative for one polarisation and positive for another. But to count as hyperbolic it has to be larger in size than ε₂ in both, and no such range is 0.05 eV wide. Within that stretch it comes nearest at 2.19 eV, where ε is 1.8 + 9.2i across c and −2.1 + 11i along c."]}, "run_times": {"this_property": ["r²SCAN single point with independent-particle optics (12 atoms, 400 k-points, 206 bands, k·p interpolation between the k-points): 2.8 min on 4 vCPUs (AMD EPYC)."]}}